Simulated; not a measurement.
{"formula": "Ba3Pt7Au2", "space_group": "R-3m", "property": "optical response and colour of a metal", "method": {"name": "r²SCAN", "program": "dft", "known_error": "In our tests on 21 metals, its reflectance near 633 nm missed the measured one by 4 percentage points in the median, but by 19 to 28 in copper, TiN and AuAl₂, and in an earlier test by 38 in VN."}, "notes": ["The spectrum is that of independent particles, without local fields or spin–orbit coupling. The free electrons' damping isn't calculated, but taken as 0.1 eV. The transitions between bands are smeared by 0.1 eV, and their lifetimes, which would smooth peaks and dips, are left out.", "A reflectance is a flat surface's at normal incidence, and the colour is that of its mirror reflection in daylight. They and ε are means over polarisations. The film is free-standing and has that mean ε, and the sunlight is AM1.5G. The sphere is far smaller than the wavelength, and a value for a range is a mean over photon energy.", "The lowest plasmon is taken as the first energy at which ε₁ rises through zero with an ε₂ under 2, or under 5 if that zero is sharp. The strongest peak of energy loss can lie far higher. Over 8 eV ε₁ often grazes zero, so the plasmon can be many eV wide, and another zero could have counted. Its energy hasn't been tested against measurement."], "values": {"unscreened_plasma_energy_of_free_electrons_eV": 2.86, "least_unscreened_plasma_energy_over_polarisations_eV": 2.49, "polarisation_of_plasmon_and_onset": "across c", "lowest_plasmon_eV": 11.71, "interband_onset_eV": null, "reflectance_percent": {"450 nm": 50, "550 nm": 55, "633 nm": 58, "650 nm": 59}, "permittivity_at_633_nm": {"ε1": -2.1, "ε2": 25}, "interband_ε2": {"0.5 eV": 34, "0.75 eV": 19, "1 eV": 22, "1.25 eV": 23, "1.5 eV": 31, "2 eV": 24, "3 eV": 12, "5 eV": 6.4}, "plasmonic_quality_−ε1/ε2_at_633_nm": 0.08, "colour_CIELAB": {"L*": 79, "a*": 0, "b*": 5, "C*": 5}, "sunlight_absorbed_by_an_opaque_piece_percent": 46, "daylight_through_a_10_nm_film_percent": 22, "width_of_hyperbolic_range_eV": 0.0, "absorption_of_a_small_sphere_in_water_um2_per_um3": {"400 to 700 nm": 16, "700 to 1350 nm": 3.8}, "mean_interband_ε2_from_800_to_2500_nm": 24}, "structure": {"cell": {"a": 5.635, "c": 27.243}, "sites": [["Ba", "3a", 0, 0, 0], ["Ba", "6c", 0, 0, 0.1405], ["Pt", "3b", 0, 0, 0.5], ["Pt", "18h", 0.1667, 0.8333, 0.4166], ["Au", "6c", 0, 0, 0.3324]], "relaxed_in": "r²SCAN", "starting_structure": "a calculated one from the Alexandria database"}, "ground_state": {"method": "r²SCAN", "program": "dft", "energy_above_hull_meV_per_atom": 0, "magnetic_order": "none"}, "notes_on_the_results": {"notes": ["The free electrons' plasma energy is 2.86 eV (3.0 across c and 2.5 along c). The plasmon is given for light polarised across c, where the crystal conducts best. That polarisation's ε₁ first rises through zero at 0.80 eV, but with an ε₂ of 15 that is too damped to count as a plasmon. The lowest zero that is sharp, or has little loss, is the plasmon at 11.71 eV.", "Up to 8 eV, the mean ε₂ of the transitions between bands has a local peak of 31 at 1.7 eV. For light polarised across c, the ε₂ of the transitions between bands is already over 1 at 0.3 eV, the lowest energy that is looked at, so no onset is given. A clear window, in which it stays under 1 just above the plasmon, is looked for only where the plasmon lies under 5 eV.", "At 633 nm, depending on the polarisation, it reflects 56% across c and 62% along c, a contrast of 6 points.", "The absorption of a small sphere of it in water has no strong, clear peak between 0.5 and 5 eV, but rises to 64 μm² per μm³ by 5 eV. The sphere's plasmon needs ε₁ near −3.5 and a small ε₂.", "From 2.52 eV to 3.85 eV, ε₁ is negative for one polarisation and positive for another, and that is the widest of several such stretches. But to count as hyperbolic it has to be larger in size than ε₂ in both, and no such range is 0.05 eV wide. Within that stretch it comes nearest at 3.36 eV, where ε is 0.79 + 11i across c and −4.2 + 8.9i along c."]}, "run_times": {"this_property": ["r²SCAN single point with independent-particle optics (12 atoms, 256 k-points, 220 bands, k·p interpolation between the k-points): 2.2 min on 4 vCPUs (AMD EPYC)."]}}